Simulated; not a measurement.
{"formula": "Cu5As2", "space_group": "Ibam", "property": "orbital make-up of the electronic states", "method": {"name": "r²SCAN, with Löwdin's projections of the states", "program": "our DFT code", "known_error": "In our tests on 61 crystals, our DFT code and VASP agreed within 0.05 eV on a centre and 1 point on a share nine times in ten, but another choice of orbitals often changes a share by 10 to 60% of itself, and typically moves a centre by 0.1 eV, or by 0.3 for an early metal's d and 0.7 for a metal's p."}, "notes": ["Our DFT code projects the states on free atoms' orbitals, made orthogonal by Löwdin's method, and our own script averages over energy, so counts and shares are approximate.", "A shell's centre is the mean energy of the middle 80% of its filled states, over all its element's atoms, and its marks are the means around their 10% and 90% points. Its count includes its share of the bonds, so a formally empty shell has one too.", "Energies are from the Fermi level, and states are counted down to −12 eV, or −17 for As 4s and As 4p. A shell may have gaps between its marks, so its centre is a mean and needn't be a level. Weight in a distant band can pull a mark far out, and the centre too.", "Densities of states are of both spins, and are converged to about 5%, except beside narrow peaks and in dips. Those at the Fermi level are averaged over about 0.1 eV, so beside a steep edge they take in its tail.", "The rest of the states lies in shells that aren't named, such as most elements' outer s, or in no orbital, as between the atoms. Most metals' empty p shells aren't projected on, so their neighbours' counts and shares take in part of that weight."], "structure": {"cell": {"a": 5.937, "b": 11.457, "c": 5.531}, "sites": [["Cu", "4a", 0, 0, 0.25], ["Cu", "8g", 0, 0.2303, 0.25], ["Cu", "8j", 0.1909, 0.3961, 0], ["As", "8j", 0.2242, 0.6172, 0]], "relaxed_in": "r²SCAN", "starting_structure": "a measured one from the Crystallography Open Database"}, "values": {"filled_shells": {"Cu 3d": {"electrons_per_atom": 9.7, "centre_eV": -3.37, "lower_mark_eV": -4.8, "upper_mark_eV": -2.2}, "As 4s": {"electrons_per_atom": 1.7, "centre_eV": -11.83, "lower_mark_eV": -13.3, "upper_mark_eV": -3.7}, "As 4p": {"electrons_per_atom": 4.2, "centre_eV": -4.55, "lower_mark_eV": -7.3, "upper_mark_eV": -0.8}}, "states_at_the_fermi_level_per_eV_per_atom": 0.3, "mean_states_per_eV_per_atom_in_ranges_from_the_fermi_level": {"−1.5 to 0 eV": 0.37, "−0.3 to 0 eV": 0.29, "0 to 0.3 eV": 0.28, "0 to 1.5 eV": 0.22}, "shares_at_the_fermi_level_percent": {"As 4p": 49, "Cu 3d": 32, "As 4s": 4, "the rest": 15}, "states_at_the_fermi_level_per_eV_per_atom_of_its_element": {"Cu 3d": 0.13, "As 4s": 0.041, "As 4p": 0.52}}, "ground_state": {"method": "r²SCAN", "program": "our DFT code", "energy_above_hull_meV_per_atom": 52, "magnetic_order": "none"}, "notes_on_the_results": {"notes": ["Within 1.5 eV of the Fermi level the density of states, per eV and atom and averaged over about 0.1 eV, is highest (0.51) at −1.25 eV. Within 1.5 eV of the Fermi level it is lowest (0.086) at +0.75 eV."]}, "run_times": {"this_property": ["Our DFT code, r²SCAN single point with density of states (14 atoms, 7×7×7 k-mesh, 13×13×13 k-mesh for the density of states): 60 s on 16 vCPUs (Intel Xeon)."]}}